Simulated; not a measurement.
{"formula": "Ho5Ni2Bi", "space_group": "I4/mcm", "property": "electric field gradients and quadrupole couplings", "method": {"name": "r²SCAN", "program": "our DFT code", "known_error": "In our tests on 74 crystals, 83 quadrupole couplings of various elements lay typically 10% from the measured ones, and within 25% four times in five, though small ones can be far off."}, "notes": ["The gradients are for atoms at rest. Vzz is the tensor's principal value of largest size. A coupling is the size of eQVzz/h, for the isotope's tabulated quadrupole moment Q (Stone, IAEA, INDC(NDS)-0833, 2021, and for Bi arXiv:2503.19488). A site's number counts its element's sites in the structure's order. The gradients are calculated with harder PAW data than usual, which can change the gradients at elements other than Bi by about a tenth.", "Spin–orbit coupling is left out, which can move the gradients at and beside Bi. In our tests it moved some heavy elements' by next to nothing, and Bi's in Bi₂Se₃ by over half.", "The gradient at Ni is less sure than the known error says. In our repeats of gradients over 0.3 × 10²¹ V/m² that passed our other checks, our DFT code's and VASP's sizes differed by over a quarter at 17 of 48 sites of Ni and 12 of 44 of Ir, against 4% of all others.", "In our tests on five metals of lanthanides with 4f in the core, each relaxed in both codes, our DFT code's and VASP's gradients at atoms other than the lanthanide and Pt differed by up to a quarter, and small ones and their asymmetries by more.", "Any hyperfine field from the 4f moments of Ho is left out.", "The remaining notes are on the crystal's structure and ground state.", "Ho is calculated as trivalent, with its 4f electrons held in the core, so their moment and levels are left out. Its PAW file is pslibrary's, regenerated with an added f projector that was set by agreement with VASP.", "The ground state's values with spin–orbit coupling are our DFT code's without it, plus the changes that VASP finds in r²SCAN, since our DFT code can't add it with our PAW files that hold 4f electrons in the core."], "caution": "Some of these results are doubtful; see the notes after them.", "values": {"sites": {"Ho1": {"Vzz_1e21_V_per_m2": null}, "Ho2": {"Vzz_1e21_V_per_m2": null}, "Ni": {"Vzz_1e21_V_per_m2": -2.83, "asymmetry": 0.97, "isotope": "61Ni", "quadrupole_coupling_size_MHz": 11.1, "highest_NQR_line_MHz": 6.33}, "Bi": {"Vzz_1e21_V_per_m2": 1.68, "asymmetry": 0.0, "Vzz_axis": "along c (towards a neighbouring Ho)", "isotope": "209Bi", "quadrupole_coupling_size_MHz": 17.1, "highest_NQR_line_MHz": 2.85}}}, "structure": {"cell": {"a": 7.623, "c": 13.315}, "sites": [["Ho", "4c", 0, 0, 0], ["Ho", "16l", 0.1552, 0.6552, 0.1334], ["Ni", "8h", 0.3678, 0.8678, 0], ["Bi", "4a", 0, 0, 0.25]], "relaxed_in": "r²SCAN", "starting_structure": "a calculated one from the Materials Project"}, "ground_state": {"method": "r²SCAN", "program": "our DFT code", "energy_above_hull_meV_per_atom": 17, "magnetic_order_without_4f_moments": "none"}, "notes_on_the_results": {"notes": ["In 10²¹ V/m², Vzz comes out as +12.5 (asymmetry 0.00) at Ho1 and +4.55 (asymmetry 0.62) at Ho2. That isn't given as a value, since the 4f electrons are frozen as a round shell, which leaves out their own gradient.", "By Löwdin's projections, Bi's p orbital along the axis of Vzz holds 1.27 electrons, and the two across it 1.29 each on average. These counts move charge from anions to cations, so they compare only between sites with like neighbours, and to about 0.03 electron. In our tests an imbalance of under 0.2 electron followed the gradient poorly.", "At Ni, a coarser mesh of k-points may change the gradient by up to a quarter, or by 0.04 × 10²¹ V/m² where it is small.", "Where the asymmetry is near 1, Vzz's sign and axis say little."]}, "run_times": {"this_property": ["Our DFT code, r²SCAN single point with electric field gradients (16 atoms, 600 k-points, 800 eV cutoff): 44 s on 16 vCPUs (AMD EPYC).", "Our DFT code, r²SCAN single point with electric field gradients (16 atoms, 245 k-points, 800 eV cutoff): 68 s on 4 vCPUs (AMD EPYC).", "Our DFT code, r²SCAN single point (16 atoms, 245 k-points): 51 s on 4 vCPUs (AMD EPYC).", "Together these used 20 vCPU-minutes."]}}